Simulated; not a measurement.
{"fragment": "OH", "formula": "HO", "covered_by": "(Cp)*, 3 in the cell, or 1.7 a nm²", "abbreviations": {"Cp": "cyclopentadienyl, C5H5"}, "face": "Rh(211)", "about": "Part of a network of reactions for the thermal atomic layer deposition of Rh on itself. The slab was cut from the crystal at rev-vdW-DF2's lattice (a = 3.811 Å), and is 8.4 Å thick, with its lowest 50% of atoms held. It has (111) terraces three atoms wide, between (100) steps. In rev-vdW-DF2's tests of this slab with Cl, CO and an adatom, a finer k-mesh than the energies' moved an energy of adsorption by up to 0.02 eV (1.3%), a wider cell (where the site was the same) by 0.006 eV (0.4%), and more held layers by 0.03 eV (1.7%), where the percentages are of those energies' mean size. The clean slab has no moment in rev-vdW-DF2, but r²SCAN+rVV10 has a magnetic state that is 2 meV an atom lower, which isn't used.", "method": "Plane-wave PAW DFT in our DFT code. rev-vdW-DF2 made the structures and vibrations, from starts that learned potentials proposed, and r²SCAN+rVV10, optB88-vdW and RPBE are single points on those structures. optB88-vdW is close kin to rev-vdW-DF2, so their agreement shows little. RPBE has no dispersion, so it binds large fragments too weakly, to the slab and to each other. A star marks what is adsorbed. Energies are electronic, with no zero-point energy unless they say so. PET-MAD ran with D3 dispersion. The slab is Rh120, with its lowest 60 atoms held, in a cell of 1.78 nm² by 25 Å, with a dipole correction. Its k-mesh is 2×2 shifted for structures and 2×2 shifted for energies, which are extrapolated from a Gaussian smearing of 0.2 eV. Each energy had a search for lower electronic states. rev-vdW-DF2's also tested for a magnet, and the other methods have spin only where it found one. In a bond or a structure the slab's atoms are marked (s) and the layer's (l), and z is from the slab's highest atom under the layer alone. Atoms count as bonded within 1.22 times the sum of their covalent radii plus 0.1 Å, and hollows of different stacking aren't told apart. Wavenumbers are with the slab held still, so by the reduced mass the stretch of a bond to one of its atoms is too low, by up to about half where that atom is much the lighter. The layer is held still too, so the stretch of a heavy atom's bond to one of its light atoms can be several times too low. The layer's copies are spectators, and whatever the equation names is added to them. Every structure has that same count, which stay whole on the slab but are arranged anew, and its energy is taken against the layer alone, as its own search arranged it, which needn't be the lowest way. What is added can squeeze the spectators into the rest of a small cell, which can cost more than on a wide face at this coverage. Only a metal atom that is added, bare or in a complex, may bond to spectators, and not if one of its ligands is their like. Any other bond to one counts as another species, and so as another step. Whether such a layer would form, or last at a process's temperature, isn't tested here.", "the_layer_alone_in_rev-vdW-DF2": {"copies_by_their_bonds": {"C to 1 Rh (×5)": 3}}, "known_errors": ["Against 9 binding energies of H, O and small molecules on Ru, Rh and Ir, derived from measurements, the mean absolute error was 0.33 eV (29% of the mean size) in rev-vdW-DF2, 0.49 (43%) in r²SCAN+rVV10, 0.33 (29%) in optB88-vdW and 0.29 (25%) in RPBE. In rev-vdW-DF2, all of them were too strong. RPBE's error is mostly that of NH₃ and two alkanes, which it binds too weakly or not at all. In rev-vdW-DF2, 7 differences between them of over 0.2 eV (0.61 on average) were 25% off, and 100% had the right sign. So rev-vdW-DF2 missed our pass mark (0.2 eV and 25%, with differences under 50% off and 85% right in sign). Trends between faces are barely tested. No measured case had a halogen, a precursor or a large ligand, or was on Mo or a compound.", "That check is of clean faces. Among spectators only two values were checked, water's binding among O on Ru and CO's barrier to burning among O on Rh (with 0.44 of a layer, against the measured 0.5), and the mean absolute error was 0.18 eV (20% of the mean size) in rev-vdW-DF2, 0.33 (37%) in r²SCAN+rVV10, 0.18 (21%) in optB88-vdW and 0.27 (30%) in RPBE. These are too few for a pass.", "A lower arrangement may exist. A fragment that is no step's reactant has seldom had such a start.", "Of 161 random states and tops on covered faces, a search twice as long from another seed found one lower by over 0.1 eV for 29 (18%), by 1.12 eV at most, and only a higher one for 25. It found one for 1 of the 2 that had none.", "In 14 random cases with no spin in the narrower cells, VASP's r²SCAN+rVV10 gave the saddles' heights over their two ends within 0.008 eV of this program's on average (1.0% of their mean size), and 0.04 eV at worst."], "search": "The learned potential PET-MAD relaxed 66 starts, and then 32 changes to the lowest. Some were set aside, as it bonded to a spectator (7 starts); a spectator broke up (2 starts). Another learned potential relaxed the lowest again. DFT relaxed 4 of the proposed structures.", "reaction": "H2O(g) → OH* + 0.5 H2(g)", "its_energy_eV": {"covered": {"rev-vdW-DF2": -0.54, "r²SCAN+rVV10": -0.67, "optB88-vdW": -0.59, "RPBE": -0.15, "range": "0.52 eV, 107% of their mean size (0.13 eV without RPBE)", "signs": "agree"}, "clean": {"rev-vdW-DF2": -0.58, "r²SCAN+rVV10": -0.7, "optB88-vdW": -0.62, "RPBE": -0.2}}, "rise_from_the_clean_face_eV": {"rev-vdW-DF2": 0.04, "r²SCAN+rVV10": 0.04, "optB88-vdW": 0.04, "RPBE": 0.05, "range": "0.01 eV, of values near zero (0.00 eV without RPBE)", "signs": "agree"}, "in_rev-vdW-DF2": {"bonded": "O to 2 Rh", "bonded_on_the_clean_face": "O to 2 Rh", "bonds_to_the_slab_Å": {"O1–Rh(s)": [2.08, 2.09]}, "own_bonds_Å": {"O1–H2": 0.98}, "bader_charge_e": -0.45, "bader_charges_e": {"O1": -0.99, "H2": 0.54}, "work_function_eV": {"the_layer_alone": 4.18, "with_it": 4.21}, "wavenumbers_cm-1": "78 275 409 638 692 3600", "to_the_nearest_spectators_Å": ["H2–H(l) 2.47", "O1–H(l) 3.88", "H2–H(l) 4.79"], "structure_Å": "O1 0.00 0.00 1.52; H2 0.93 0.23 1.70; Rh(s) -0.64 1.25 -0.02; Rh(s) -0.09 -1.40 -0.02; H(l) 3.10 -0.94 1.64; H(l) -1.33 -3.61 2.08; H(l) 3.88 3.99 2.07"}, "notes": ["Some of the clean face's values are from a cell of another width."], "run_times": ["a search for a fragment's layers with the learned potential PET-MAD (220 atoms): 8,551 s on 16 vCPUs (AMD EPYC).", "anneals by molecular dynamics, and relaxations with a learned potential, and not DFT (150 atoms): 144 s on one shared H100.", "relaxations with a learned potential, and not DFT, 2 runs (150 to 152 atoms): 1 to 2 s each on one shared H100.", "rev-vdW-DF2 relaxation of a slab in our DFT code, 8 runs (150 to 152 atoms): 342 to 1,028 s each on 16 vCPUs (AMD EPYC, Intel Xeon).", "rev-vdW-DF2 single point on a slab in our DFT code, with a search for lower electronic states, 4 runs (150 to 152 atoms): 117 to 587 s each on 16 vCPUs (AMD EPYC, Intel Xeon).", "a search for a fragment's poses with the learned potential PET-MAD (122 atoms): 163 s on 16 vCPUs (AMD EPYC).", "a search for a fragment's poses among spectators with the learned potential PET-MAD (152 atoms): 407 s on 16 vCPUs (Intel Xeon).", "r²SCAN+rVV10 single point on a slab in our DFT code, with a search for lower electronic states, 2 runs (150 to 152 atoms): 335 to 352 s each on 16 vCPUs (AMD EPYC).", "optB88-vdW single point on a slab in our DFT code, with a search for lower electronic states, 2 runs (150 to 152 atoms): 128 to 198 s each on 16 vCPUs (Intel Xeon).", "RPBE single point on a slab in our DFT code, with a search for lower electronic states, 2 runs (150 to 152 atoms): 78 to 90 s each on 16 vCPUs (AMD EPYC).", "rev-vdW-DF2 force constants of an adsorbate by finite differences in our DFT code (152 atoms): 729 s on 16 vCPUs (AMD EPYC)."]}